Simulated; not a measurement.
{"formula": "Ti4Cu2Ga5", "space_group": "P2/m", "property": "relaxed structure and formation energy", "method": {"name": "r²SCAN", "program": "dft", "known_error": "On alloys and other crystals with few anions or none in our tests, it missed measured formation enthalpies by 0.05 eV per atom and volumes by 1.5% on average. Its competing phases and elements may have used any of our builds. Put on one zero, their energies agreed within 0.13 meV per atom in nine of ten, but about one magnetic run in fifty ended in another state."}, "notes": ["A learned potential took the relaxation's first steps, and DFT finished it. No distortion of lower symmetry was looked for, except any that an order of spins or orbitals brings, so the crystal may be unstable against one.", "The hull is built from a list of measured and predicted phases of these elements, in the same method. Most of those were relaxed by a learned potential and then loosely by DFT, which in a few left the potential's cell as it was.", "In our tests the cohesive energies of 22 transition metals missed by 0.4 eV per atom on average, and a compound carries its elements' errors in proportion.", "The states at the Fermi level are averaged over about 0.1 eV.", "A label such as Ti1 counts that element's sites, in the structure's order.", "The formation energy is relative to ω-Ti (lower in r²SCAN than its usual form), fcc Cu and α-Ga.", "Our list of phases has no other structure of this formula, so none was compared."], "caution": "Some of these results are doubtful; see the notes after them.", "structure": {"cell": {"a": 6.67, "b": 2.836, "c": 8.757, "beta": 94.05}, "sites": [["Ti", "2m", 0.221, 0, 0.5558], ["Ti", "2m", 0.3362, 0, 0.1106], ["Cu", "2n", 0.4417, 0.5, 0.3664], ["Ga", "1b", 0, 0.5, 0], ["Ga", "2n", 0.0724, 0.5, 0.2996], ["Ga", "2n", 0.3124, 0.5, 0.8329]], "relaxed_in": "r²SCAN", "before_relaxation": {"source": "a calculated one from the Alexandria database", "space_group": "P2/m", "cell": {"a": 6.763, "b": 2.826, "c": 8.858, "beta": 94.09}, "sites": [["Ti", "2m", 0.2173, 0, 0.5558], ["Ti", "2m", 0.3361, 0, 0.1099], ["Cu", "2n", 0.4428, 0.5, 0.3666], ["Ga", "1b", 0, 0.5, 0], ["Ga", "2n", 0.0739, 0.5, 0.2999], ["Ga", "2n", 0.3118, 0.5, 0.8323]]}}, "values": {"formation_energy_eV_per_atom": -0.386, "energy_above_hull_meV_per_atom": 54, "cohesive_energy_eV_per_atom": 4.09, "band_gap_eV": 0.0, "states_at_fermi_level_per_eV_per_atom": 0.6, "unenhanced_sommerfeld_coefficient_mJ_per_K2_per_mol_of_atoms": 1.41, "density_g_per_cm3": 6.7, "volume_Å3_per_atom": 15.02, "magnetic_order": "antiferromagnetic", "kind_of_order_is_decided_in_this_method": true, "net_moment_μB_per_formula_unit": 0.0, "dimensions_of_bonding": 3, "is_polar": false, "nearest_neighbours_Å": {"Cu–Cu": 2.41, "Cu–Ga": 2.48, "Ga–Ga": 2.63, "Ti–Cu": 2.7}, "neighbours": {"Ti1": "4 Cu (2 at 2.70 and 2 at 2.71 Å), 6 Ga (2 at 2.78, 2 at 2.79 and 2 at 2.84 Å) and 3 Ti (2 at 2.84 and 1 at 3.04 Å)", "Ti2": "2 Cu at 2.70 Å, 8 Ga at 2.75 to 2.87 Å and 3 Ti (2 at 2.84 and 1 at 3.02 Å)", "Cu": "3 Cu (1 at 2.41 and 2 at 2.84 Å), 2 Ga at 2.48 and 2.49 Å and 6 Ti (4 at 2.70 and 2 at 2.71 Å)", "Ga1": "6 Ga (4 at 2.63 and 2 at 2.84 Å) and 4 Ti at 2.77 Å", "Ga2": "1 Cu at 2.49 Å, 4 Ga (1 at 2.63, 1 at 2.74 and 2 at 2.84 Å) and 6 Ti (2 at 2.78, 2 at 2.79 and 2 at 2.87 Å)", "Ga3": "1 Cu at 2.48 Å, 4 Ga (1 at 2.63, 1 at 2.74 and 2 at 2.84 Å) and 6 Ti (2 at 2.75, 2 at 2.81 and 2 at 2.84 Å)"}, "lowest_mixture_of_other_formulas": [{"formula": "TiGa", "space_group": "P4/mmm", "share_of_atoms": 0.364, "formation_energy_eV_per_atom": -0.527, "structure_is_from": "the Materials Project"}, {"formula": "TiCuGa2", "space_group": "P4/mmm", "share_of_atoms": 0.364, "formation_energy_eV_per_atom": -0.4, "structure_is_from": "OQMD"}, {"formula": "TiCuGa", "space_group": "P6_3/mmc", "share_of_atoms": 0.273, "formation_energy_eV_per_atom": -0.379, "structure_is_by_analogy": true}], "energy_above_that_mixture_meV_per_atom": 54}, "notes_on_the_results": {"notes": ["Only some starts reach its moments, and DFT often gives such a metal moments that the real one lacks, so this one's may not be real."]}, "run_times": {"relaxation_and_ground_state": ["The learned potential PET-MAD, first guess at the structure, which DFT may not use (11 atoms): 14 s on 4 vCPUs (Intel Xeon).", "r²SCAN single point, 8 runs (11 atoms): from 8 s (192 k-points, light settings) to 19 s (240 k-points, light settings) on 4 vCPUs (AMD EPYC), summing to 1.7 min.", "r²SCAN single point, 22 runs: from 7 s (11 atoms, 192 k-points, spin-polarised, light settings) to 53 s (22 atoms, 288 k-points, spin-polarised) on 16 vCPUs, summing to 11 min.", "r²SCAN relaxation, 6 runs (spin-polarised, 5 steps): from 24 s to 50 s (both of those: 11 atoms, 216 k-points) on 16 vCPUs, summing to 3.9 min.", "r²SCAN single point with band energies (22 atoms, 288 k-points, bands at 204 k-points, spin-polarised): 2.6 min on 16 vCPUs (Intel Xeon).", "Together these used 4.6 vCPU-hours."]}}